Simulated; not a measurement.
{"formula": "Cr3RhS6", "space_group": "R-3", "property": "effective masses", "method": {"name": "r²SCAN without spin–orbit coupling or phonons, as the bare bands' conductivity masses, averaged over each edge's carriers at 300 K", "program": "The DFT code and BoltzTraP2 26.3.1", "known_error": "We have no test on magnets, whose masses depend strongly on the functional."}, "notes": ["A carrier's mass is the harmonic mean over directions.", "The distance to the next band is the least at one k-point, among the states within 0.1 eV of the edge.", "A density-of-states mass is that of one band with both spins which would hold as many carriers.", "The moments are held in their order, which a real crystal may have lost at 300 K. Another order, even of nearly the same energy, can halve or double a heavy mass.", "Coordinates of k are in the reciprocal axes of the conventional cell.", "The remaining notes are on the crystal's structure and ground state.", "r²SCAN can choose the wrong magnetic order, or give one to a crystal that really has none."], "caution": "Some of these results are doubtful; see the notes after them.", "structure": {"cell": {"a": 5.936, "c": 16.8}, "sites": [["Cr", "3a", 0, 0, 0], ["Cr", "6c", 0, 0, 0.3223], ["Rh", "3b", 0, 0, 0.5], ["S", "18f", 0.0111, 0.3531, 0.2537]], "relaxed_in": "r²SCAN", "starting_structure": "a calculated one from the Alexandria database"}, "values": {"electron_mass_mₑ": 0.39, "electron_masses_by_direction_mₑ": {"in the ab plane": 0.59, "along c": 0.24}, "electron_density_of_states_mass_mₑ": 0.46, "effective_density_of_conduction_states_at_300_K_per_cm3": 7.8e+18, "conduction_bottom_at": "Γ", "distance_to_the_next_conduction_band_of_its_spin_eV": 0.0, "distance_to_the_conduction_bottom_of_the_other_spin_eV": 0.1, "hole_mass_mₑ": 1.2, "hole_masses_by_direction_mₑ": {"in the ab plane": 1.2, "along c": 1.3}, "hole_density_of_states_mass_mₑ": 3.1, "effective_density_of_valence_states_at_300_K_per_cm3": 1.4e+20, "valence_top_at": "near k = (0.31, −0.07, 0.69)", "distance_to_the_next_valence_band_of_its_spin_eV": 0.05, "distance_to_the_valence_top_of_the_other_spin_eV": 0.08}, "ground_state": {"method": "r²SCAN", "program": "dft", "energy_above_hull_meV_per_atom": 30, "magnetic_order": "ferrimagnetic"}, "notes_on_the_results": {"notes": ["Two bands of one spin meet at the conduction bottom, to within 5 meV.", "HSE06 puts the valence top at Γ, so the holes' masses may differ from these.", "The gap of these bands, 0.50 eV, is well under HSE06's, 1.18, but HSE06 can overstate the gaps of such compounds, so either may be the nearer.", "The real crystal may be a metal, without these band edges.", "The remaining notes are on the crystal's structure and ground state.", "Without a U, the gap in r²SCAN of a compound with moments on an open d shell can be several times too narrow."]}, "run_times": {"this_property": ["r²SCAN single point with band energies, 5 runs (10 atoms, 6×6×6 k-mesh, spin-polarised): from 11 s (bands at 60 k-points) to 29 s (bands at 320 k-points) on 16 vCPUs (AMD EPYC), summing to 82 s.", "r²SCAN single point with band energies (10 atoms, 6×6×6 k-mesh, bands at 1 k-point, spin-polarised): 17 s on 4 vCPUs (AMD EPYC).", "BoltzTraP2, band interpolation and Boltzmann transport (10 atoms, 11 bands, 560 irreducible k-points): 10 s on 4 vCPUs (Intel Xeon).", "Together these used 24 vCPU-minutes."]}}